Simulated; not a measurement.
{"reaction": "TeH(OH) → Te + H2O", "what": "Reductive elimination of H–OH from hydrido(hydroxo)tellurium, in the gas", "ligands": {"OH": "hydroxo"}, "about": "Each species is calculated as one uncharged molecule in vacuum, in its lowest form found, whatever its form in a real solid, liquid or vapour. Molecules are chosen to fill series, and some have never been made.", "series": ["Reductive elimination of H–OH from MH(OH), in the gas", "Reductive elimination of H–X from TeHX, in the gas"], "method": {"program": "The DFT code, in Gaussian basis sets, with all electrons and scalar relativity (X2C).", "structures": "Shapes, conformers and spins were searched with the learned potential OrbMol-v2. The lowest few of each spin were then relaxed in PBE0-D3(BJ), which also gave the harmonic vibrations. That used x2c-TZVPPall on C and H, and the energies' basis on other atoms.", "energies": "Single points on those structures, each with a search for lower electronic states, in x2c-TZVPPall (quadruple zeta from K on) with added diffuse functions, and with no counterpoise correction. Open shells are unrestricted, and so is a singlet where that lowers it. Each species has the spin that is lowest in ωB97M-V, which is the main method. ωB97M(2) is a double hybrid.", "CCSD(T)": "On restricted Hartree–Fock orbitals, in x2c-TZVPPall, plus MP2's change on going to x2c-QZVPPall with added diffuse functions. Hf to Hg instead have cc-pwCVTZ-PP and cc-pwCVQZ-PP, with core potentials. The valence is correlated, with any shells just under it, and the rest is frozen. It isn't extrapolated to a complete basis.", "thermal_terms": "An ideal gas at 1 bar, of rigid rotors with PBE0-D3(BJ)'s unscaled harmonic vibrations. The entropy of modes under about 100 cm⁻¹ is damped by Grimme's formula. Only one conformer counts, so entropies and free energies of floppy molecules are rough. All the methods share these terms, and the spin–orbit shift.", "charges_and_bond_orders": "Intrinsic charges and spin populations come from the DFT code's own form of intrinsic atomic orbitals, and bond orders are Wiberg–Mayer indices in similar orbitals.", "spin_orbit_coupling": "Only degenerate radicals' first-order lowering is counted, from their PBE0 orbitals, or for a free atom from the DFT code's built-in PBE atom."}, "check_against_measurements": "This reaction counts as unchecked, as the check had too few cases like it. On 16 measured enthalpies of reductive elimination (of H2, CH4, SiH4 or a halogen, mostly from groups 13 and 14), ωB97M-V is off by a mean of 11 kJ/mol (3.7%), and passes the marks that were set beforehand.", "check_of_the_search": "Of 139 random reactions that were searched again, with 2.5 times the effort and other random starts, 0 of 263 species and 2 of 32 saddles came out over 4 kJ/mol lower. The largest fall in a barrier was 41 kJ/mol (13%). The reaction enthalpies moved by a mean of 0.1 kJ/mol (0.04%). That leaves out 1 whose repeat hadn't ended.", "doubts": ["Te has a degenerate ground state, whose spin–orbit lowering (about 27 kJ/mol to first order) is treated only roughly, and may be missed in part or wholly. Every method shares that error."], "products_less_reactants": {"enthalpy_at_298_K_kJ_per_mol": {"ωB97M-V": 28.5, "PBE0-D3(BJ)": 36.0, "r²SCAN-D4": 38.3, "ωB97M(2)": 36.0, "CCSD(T)": 27.3}, "agreement": "The 5 values agree on its sign. They span 11 kJ/mol, or 38% of ωB97M-V's.", "its_parts_kJ_per_mol": {"ωB97M-V electronic energy": 46.2, "spin–orbit shift": -26.6, "PBE0-D3(BJ) zero-point energy": 4.3, "heating to 298 K": 4.6}, "PBE0-D3(BJ)_entropy_at_298_K_J_per_mol_K": 99, "ωB97M-V_Gibbs_energy_at_1_bar_kJ_per_mol": {"298 K": -1, "500 K": -21, "700 K": -41}, "D3(BJ)_dispersion's_part_of_PBE0's_value_kJ_per_mol": 3.6}, "barrier": {"path": "One step, in the reactant's spin, in which a hydrogen moves from the centre to the ligand, which leaves. No other mechanism was searched, and one may be faster. No saddle in the product's spin was searched, nor the crossing to it, so the real rate may be higher or lower by powers of ten.", "search": "It's the lowest found in 16 tries with the learned potential OrbMol-v2, refined in PBE0-D3(BJ). It was followed downhill to both sides in PBE0-D3(BJ) too.", "check_against_measurements": "This reaction counts as unchecked, as the check had too few cases like it. A check on 9 measured activation energies (of β-hydride elimination from alkyls of B, Al and Ga, and of the decay of SiH4, Si2H6 and GeH4) missed its marks, as only 5 gave a saddle in PBE0. With ωB97M-V added for such saddles, 9 of the same cases give one, and ωB97M-V is off by a mean of 10 kJ/mol (6.3%), and most on Si2H6, whose saddle lies under its products. Its changes between like molecules are 83% off, and too few are clear for a verdict.", "notes": ["The saddle is a singlet, and leads to products of that spin or to their complex. Reaching the triplet product needs a change of spin, and a saddle in that spin may lie lower."], "from_the_separate_reactants_to_the_saddle_without_tunnelling": {"enthalpy_at_298_K_kJ_per_mol": {"ωB97M-V": 172.5, "PBE0-D3(BJ)": 165.1, "r²SCAN-D4": 158.7, "ωB97M(2)": 169.5, "CCSD(T)": 165.4}, "agreement": "The 5 values agree on its sign. They span 14 kJ/mol, or 8% of ωB97M-V's.", "its_parts_kJ_per_mol": {"ωB97M-V electronic energy": 182.9, "spin–orbit shift": -4.8, "PBE0-D3(BJ) zero-point energy": -5.1, "heating to 298 K": -0.6}, "PBE0-D3(BJ)_entropy_at_298_K_J_per_mol_K": -4, "ωB97M-V_Gibbs_energy_at_1_bar_kJ_per_mol": {"298 K": 174, "500 K": 175, "700 K": 176}, "D3(BJ)_dispersion's_part_of_PBE0's_value_kJ_per_mol": -0.1}, "saddle_in_PBE0-D3(BJ)": {"imaginary_wavenumber_cm⁻¹": 1492, "breaking": [{"bond": "Te–H", "length_Å": 1.757, "order": 0.67}, {"bond": "Te–O", "length_Å": 2.159, "order": 0.81}], "forming": [{"bond": "O–H", "length_Å": 1.392, "order": 0.28}], "moving_hydrogen's_intrinsic_charge_e": 0.22, "centre's_intrinsic_charge_e": 0.09, "atoms_Å": "Te 0.000 0.000 0.000; H -0.918 -0.005 1.498; O 0.256 -0.456 2.094; H 0.646 0.338 2.477"}}, "rates": {"method": "Transition-state theory for this one path, with no tunnelling or recrossing. It's capped where the step or its reverse would outrun the collisions of hard spheres 5 Å across. No saddle in the product's spin was searched, nor the crossing to it, so the real rate may be higher or lower by powers of ten. It's the forward rate alone, in the high-pressure limit, so a small molecule at a reactor's pressure can be far slower, and a surface far faster. The rates aren't checked against measurements, and an error of 10 kJ/mol changes one 8-fold at 300 °C. The methods share their entropies, whose error can be tenfold too, and isn't in the spread.", "200 °C": {"log10_of_the_rate_per_s": {"ωB97M-V": -6.3, "PBE0-D3(BJ)": -5.5, "r²SCAN-D4": -4.7, "ωB97M(2)": -5.9, "CCSD(T)": -5.5}, "spread_across_methods_in_powers_of_ten": 1.5, "in_ωB97M-V": {"set_by": "the saddle", "ΔH_kJ_per_mol": 171, "log10_of_the_prefactor_of_exp(−ΔH/RT)_per_s": 12.7}}, "300 °C": {"log10_of_the_rate_per_s": {"ωB97M-V": -2.9, "PBE0-D3(BJ)": -2.2, "r²SCAN-D4": -1.6, "ωB97M(2)": -2.6, "CCSD(T)": -2.2}, "spread_across_methods_in_powers_of_ten": 1.3, "in_ωB97M-V": {"set_by": "the saddle", "ΔH_kJ_per_mol": 171, "log10_of_the_prefactor_of_exp(−ΔH/RT)_per_s": 12.7}}, "400 °C": {"log10_of_the_rate_per_s": {"ωB97M-V": -0.5, "PBE0-D3(BJ)": 0.1, "r²SCAN-D4": 0.6, "ωB97M(2)": -0.3, "CCSD(T)": 0.0}, "spread_across_methods_in_powers_of_ten": 1.1, "in_ωB97M-V": {"set_by": "the saddle", "ΔH_kJ_per_mol": 170, "log10_of_the_prefactor_of_exp(−ΔH/RT)_per_s": 12.7}}}, "species": [{"species": "TeH(OH)", "name": "hydrido(hydroxo)tellurium", "formula": "H2OTe", "spin": "singlet", "starts_relaxed": {"by the learned potential": 24, "by DFT, until clearly higher": 3}, "in_PBE0-D3(BJ)": {"bonds_to_the_centre": [{"ligand": "H", "count": 1, "distances_Å": {"Te–H": 1.667}, "bond_order": 0.96, "relaxed_force_constant_N_per_m": 261, "ligand's_intrinsic_charge_e": -0.03}, {"ligand": "OH", "count": 1, "distances_Å": {"Te–O": 1.964}, "bond_order": 0.84, "relaxed_force_constant_N_per_m": 325, "ligand's_intrinsic_charge_e": -0.42}], "angles_degrees": {"H–Te–O": [95]}, "centre's_charge_e": {"intrinsic": 0.45, "Bader": 0.78}, "dipole_moment_D": 1.42, "highest_filled_level_eV": -6.46, "orbital_gap_eV": 4.57, "zero_point_energy_kJ_per_mol": 52.3, "entropy_at_298_K_J_per_mol_K": 272, "strongest_harmonic_infrared_bands_[cm⁻¹,km/mol]": [[392, 68], [616, 62], [1030, 48], [2110, 64], [3883, 104]], "atoms_Å": "Te 0.000 0.000 0.000; H -1.595 0.044 0.483; O 0.729 -0.333 1.793; H 0.894 0.516 2.210"}}, {"species": "Te", "name": "tellurium atom", "formula": "Te", "spin": "triplet", "⟨S²⟩_in_ωB97M-V": 2.003, "spins_tried": ["singlet", "triplet"], "electronic_energies_of_other_low_spins_over_this_one_kJ_per_mol": {"broken-symmetry singlet (a mixture of spins, with ⟨S²⟩ = 1.01 in ωB97M-V)": {"ωB97M-V": 29.7, "PBE0-D3(BJ)": 32.4, "r²SCAN-D4": 31.2, "ωB97M(2)": 35.5}}, "in_PBE0-D3(BJ)": {"centre's_intrinsic_spin_population": 2.0, "dipole_moment_D": 0.0, "highest_filled_level_eV": -6.29, "orbital_gap_eV": 2.26, "zero_point_energy_kJ_per_mol": 0.0, "entropy_at_298_K_J_per_mol_K": 183, "atoms_Å": "Te 0.000 0.000 0.000"}}, {"species": "H2O", "name": "water", "formula": "H2O", "smiles": "O", "spin": "singlet"}], "run_times": ["search over shapes, conformers and spins, with the learned potential OrbMol-v2, 2 runs (3 to 4 atoms): 13 to 20 s each on 4 vCPUs (AMD EPYC).", "PBE0-D3(BJ) relaxations and vibrations, in the DFT code, 3 runs (1 to 4 atoms): 7 to 65 s each on 4 vCPUs (AMD EPYC).", "single points in four functionals, with PBE0's charges and bond orders, in the DFT code, 5 runs (1 to 4 atoms): 12 to 64 s each on 4 vCPUs (AMD EPYC).", "PBE0 single points without and with spin–orbit coupling, in the DFT code, 4 runs (1 to 4 atoms): 3 to 11 s each on 4 vCPUs (AMD EPYC).", "CCSD(T) in a triple-zeta basis, and MP2 in a quadruple-zeta one, in the DFT code, 4 runs (1 to 4 atoms): 3 to 15 s each on 4 vCPUs (AMD EPYC).", "search for the saddle point, with the learned potential OrbMol-v2 (4 atoms): 38 s on 4 vCPUs (AMD EPYC).", "PBE0-D3(BJ) saddle search and vibrations, in the DFT code (4 atoms): 65 s on 4 vCPUs (AMD EPYC)."]}